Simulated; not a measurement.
{"formula": "Ca2P2S6", "space_group": "C2/m", "property": "band gap", "method": {"name": "HSE06, without phonons or spin–orbit coupling, but for the values that name the coupling", "program": "dft", "known_error": "In our tests on 150 semiconductors to which it gave 1 to 4 eV, HSE06 missed the measured gap by 0.3 eV on average, and was up to about 1 eV too narrow in ionic ones."}, "notes": ["HSE06's band edges were sought on its k-mesh, at points where the ground state's bands lie at or near their edges, and where its own levels pointed to a narrower gap. So a place that symmetry doesn't fix is usually taken from those bands, and is only rough.", "Coordinates of k are in the reciprocal axes of the conventional cell."], "caution": "The crystal's structure or ground state is in some doubt; see the notes after the results.", "structure": {"cell": {"a": 6.519, "b": 11.297, "c": 6.905, "beta": 107.71}, "sites": [["Ca", "4g", 0, 0.1672, 0], ["P", "4i", 0.4458, 0, 0.8314], ["S", "4i", 0.2813, 0, 0.2529], ["S", "8j", 0.2317, 0.3505, 0.2567]], "relaxed_in": "r²SCAN+rVV10", "starting_structure": "a calculated one from the Open Quantum Materials Database"}, "values": {"band_gap_eV": 3.64, "gap_type": "direct", "valence_top_at": "near k = (0.67, 0, −0.46)", "conduction_bottom_at": "near k = (0.67, 0, −0.46)", "least_direct_gap_eV": 3.64, "band_gap_with_spin_orbit_eV": 3.64}, "ground_state": {"method": "r²SCAN+rVV10", "program": "dft", "energy_above_hull_meV_per_atom": 78, "band_gap_eV": 2.9, "magnetic_order": "none"}, "notes_on_the_results": {"notes": ["The valence bands are as high at a point near k = (0.21, 1, −0.53), to within 0.01 eV.", "Spin–orbit coupling doesn't change the gap in r²SCAN on this structure, and so is taken not to change HSE06's.", "The remaining notes are on the crystal's structure and ground state.", "The crystal lies 78 meV per atom above another structure of this formula, one from the Materials Project in space group P2_1/c."]}, "run_times": {"this_property": ["HSE06 single point with band energies (10 atoms, 36 k-points, bands at 7 k-points): 12 s on 16 vCPUs (AMD EPYC).", "r²SCAN single point, 2 runs (10 atoms): 8 s (36 k-points) and 17 s (180 k-points) on 4 vCPUs (AMD EPYC).", "r²SCAN single point with band energies, 2 runs (10 atoms, 36 k-points): 18 s (bands at 57 k-points) and 20 s (bands at 77 k-points) on 4 vCPUs (AMD EPYC).", "r²SCAN+SOC single point with band energies (10 atoms, 36 k-points, with a search for the band edges over many further k-points): 11 s on 16 vCPUs (AMD EPYC).", "Together these used 10 vCPU-minutes.", "Of these, the runs added for a study of the band edges with spin–orbit coupling (methods run: r²SCAN, r²SCAN+SOC) used 7.1 vCPU-minutes.", "A calculation may also rest on runs that weren't added for it."]}}